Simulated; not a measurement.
{"material": "amorphous Al₀.₅Hf₀.₅O₁.₀₇N₀.₄₆ on Si", "family": "amorphous insulators on silicon, germanium and other cubic channels", "design": {"channel": "Si", "host": "Hf", "guest": "Al", "share": 0.5, "nitrogen": 0.3}, "what": "one periodic stack of amorphous Al₀.₅Hf₀.₅O₁.₀₇N₀.₄₆ and Si(001), with two interfaces", "formula": "Al25Hf25N27O63Si88", "method": "A stack is periodic, with two abrupt interfaces on Si(001), and has no native oxide, interlayer, hydrogen or fixed charge. The insulator has just enough extra anions to take the electrons of the faces' cut bonds. The insulator was melted and quenched between the faces by the learned potential PET-MAD, with every mass set to 25 u, under restraints that keep the channel whole, its back bonds free of anions, the anions apart and the film unpolarised. Then r²SCAN relaxed it for up to about eight steps at one k-point, with the channel's inner planes held, and lined up the two sides by the potentials at their atoms. The insulator's edges are medians over 6 cells of the glass alone, which PET-MAD quenched and r²SCAN relaxed. They are from PBE0 with 1/ε∞ of exact exchange, in one snapshot of PET-MAD's zero-point and 300 K vibrations. The channel's edges are HSE06's at r²SCAN's lattice, with the valence edge raised as spin–orbit coupling raises r²SCAN's. The code is our DFT code, but for the channel's lattice and spin–orbit shift and the glass's ε∞, which are VASP's.", "check_against_measurements": {"summary": "This method failed its check, against internal photoemission from one group on 12 channels and photoemission from seven groups on silicon. Between channels, a change in the insulator's conduction edge over the channel's valence edge was 0.68 eV off (root mean square), where 0.5 was allowed and predicting no change gives 0.70. A change of insulator was 0.69 eV off for electrons, against 0.64, and 0.87 for holes, against 0.92. Without silica, both were about twice as far off as predicting no change. Against internal photoemission, the conduction edges of insulators other than silica lay 0.5 eV too low on silicon, on average, and 0.5 eV too high on germanium. Barriers for holes were 0.7 eV too high on average, and Al₂O₃'s and HfO₂'s on silicon 0.9 to 2.3 eV too high. Nine of the alloy channels weren't compared, SiGe among them. The channel's gap, which the barrier for electrons subtracts, is unchecked, as are the density, the permittivity and the bonds.", "properties": {}}, "caveats": ["The potential feels no long-range field, and it sets where the ions near the interface end up, and so the interface's dipole. Melting eight pairs again in r²SCAN moved their mean barriers by up to 0.7 eV, and the standard errors leave that out.", "A stack has a gap if r²SCAN gives it over 0.3 eV at its one k-point. The others are averaged in, and the mean is unsound if they are the majority.", "By our own rule, a cell is partly crystallised if its cations' strongest Bragg peak is over half a perfect crystal's. Glassy ones have 0.15 to 0.4 of it, and some lie between.", "The hybrid's gaps of these glasses can miss those of real films by about 2 eV either way. Silica's is 9.9 eV against a measured 8.9 (Afanas'ev and Stesmans, 2000)."], "against_photoemission": "This very pair wasn't compared. In the check's Al₂Hf₂O₇ on Si, the insulator's conduction edge over the channel's valence edge is 0.76 eV below one group's measured value, and the barrier for holes is 1.77 eV above one group's measured value. Nitrogen moves the valence edge, and this design may miss by another amount.", "this_stack": {"electron_barrier_ev": 1.135, "hole_barrier_ev": 2.522, "r2scan_gap_at_one_k_point_ev": 0.505}, "mean_of_all_stacks": {"electron_barrier_ev": 1.08, "hole_barrier_ev": 2.577, "percent_with_a_gap": 100.0}, "partly_crystallised": false, "strongest_bragg_peak_of_the_cations": 0.247, "mean_atom_of_the_channel_faces": {"bonds_to_insulator_anions": 1.938, "bonds_to_insulator_cations": 0.125, "bonds_along_the_face": 0.0, "share_with_under_four_bonds": 0.0}, "largest_force_left_ev_angstrom": 0.12, "quench_ps": 13.8, "structure_from_learned_potential": {"lattice_angstrom": [[10.88, 0.0, 0.0], [0.0, 10.88, 0.0], [0.0, 0.0, 30.221]], "sites_fractional": [["Si", 0.951, 0.9576, 0.4486], ["Si", 0.2622, 0.253, 0.4312], ["Si", 0.9948, 0.4813, 0.4521], ["Si", 0.2943, 0.7787, 0.4602], ["Si", 0.4881, 0.9881, 0.4428], ["Si", 0.7934, 0.2615, 0.4586], ["Si", 0.4707, 0.4622, 0.4546], ["Si", 0.7429, 0.7404, 0.4525], ["Si", 0.119, 0.3794, 0.3993], ["Si", 0.3758, 0.1101, 0.3938], ["Si", 0.1251, 0.8629, 0.4118], ["Si", 0.3792, 0.624, 0.4095], ["Si", 0.6315, 0.3658, 0.4117], ["Si", 0.8701, 0.1186, 0.4041], ["Si", 0.6207, 0.8589, 0.4031], ["Si", 0.8748, 0.6197, 0.4077], ["Si", 0.9946, 0.2448, 0.3589], ["Si", 0.2359, 0.9863, 0.3589], ["Si", 0.0009, 0.7456, 0.3624], ["Si", 0.2524, 0.507, 0.3603], ["Si", 0.5071, 0.2517, 0.3601], ["Si", 0.7431, 0.9955, 0.3601], ["Si", 0.4939, 0.7416, 0.359], ["Si", 0.7472, 0.4951, 0.3628], ["Si", 0.125, 0.125, 0.315], ["Si", 0.375, 0.375, 0.315], ["Si", 0.125, 0.625, 0.315], ["Si", 0.375, 0.875, 0.315], ["Si", 0.625, 0.125, 0.315], ["Si", 0.875, 0.375, 0.315], ["Si", 0.625, 0.625, 0.315], ["Si", 0.875, 0.875, 0.315], ["Si", 0.0, 0.0, 0.27], ["Si", 0.25, 0.25, 0.27], ["Si", 0.0, 0.5, 0.27], ["Si", 0.25, 0.75, 0.27], ["Si", 0.5, 0.0, 0.27], ["Si", 0.75, 0.25, 0.27], ["Si", 0.5, 0.5, 0.27], ["Si", 0.75, 0.75, 0.27], ["Si", 0.125, 0.375, 0.225], ["Si", 0.375, 0.125, 0.225], ["Si", 0.125, 0.875, 0.225], ["Si", 0.375, 0.625, 0.225], ["Si", 0.625, 0.375, 0.225], ["Si", 0.875, 0.125, 0.225], ["Si", 0.625, 0.875, 0.225], ["Si", 0.875, 0.625, 0.225], ["Si", 0.0, 0.25, 0.18], ["Si", 0.25, 0.0, 0.18], ["Si", 0.0, 0.75, 0.18], ["Si", 0.25, 0.5, 0.18], ["Si", 0.5, 0.25, 0.18], ["Si", 0.75, 0.0, 0.18], ["Si", 0.5, 0.75, 0.18], ["Si", 0.75, 0.5, 0.18], ["Si", 0.125, 0.125, 0.135], ["Si", 0.375, 0.375, 0.135], ["Si", 0.125, 0.625, 0.135], ["Si", 0.375, 0.875, 0.135], ["Si", 0.625, 0.125, 0.135], ["Si", 0.875, 0.375, 0.135], ["Si", 0.625, 0.625, 0.135], ["Si", 0.875, 0.875, 0.135], ["Si", 0.0012, 0.0041, 0.0891], ["Si", 0.2417, 0.257, 0.0892], ["Si", 0.9978, 0.5027, 0.0869], ["Si", 0.2527, 0.7454, 0.0885], ["Si", 0.4999, 0.0042, 0.0923], ["Si", 0.749, 0.2518, 0.0888], ["Si", 0.4985, 0.5059, 0.0878], ["Si", 0.7491, 0.7472, 0.0899], ["Si", 0.1243, 0.3837, 0.0387], ["Si", 0.3758, 0.132, 0.0499], ["Si", 0.1264, 0.8732, 0.0461], ["Si", 0.3829, 0.6349, 0.0382], ["Si", 0.6212, 0.3759, 0.0438], ["Si", 0.8801, 0.1347, 0.0426], ["Si", 0.625, 0.8801, 0.0488], ["Si", 0.869, 0.6266, 0.0408], ["Si", 0.9742, 0.2798, 0.992], ["Si", 0.2692, 0.9918, 0.0073], ["Si", 0.9799, 0.7772, 0.9995], ["Si", 0.2762, 0.4898, 0.9936], ["Si", 0.4749, 0.2675, 0.0006], ["Si", 0.7708, 0.981, 0.0058], ["Si", 0.487, 0.8013, 0.996], ["Si", 0.7473, 0.4895, 0.9956], ["N", 0.5117, 0.5145, 0.5057], ["N", 0.5069, 0.2134, 0.95], ["Al", 0.3854, 0.1868, 0.7298], ["Hf", 0.2957, 0.4394, 0.7496], ["Al", 0.7297, 0.6974, 0.5948], ["N", 0.1627, 0.7968, 0.7498], ["O", 0.2008, 0.185, 0.4781], ["O", 0.3854, 0.8807, 0.5752], ["N", 0.6954, 0.5169, 0.9428], ["O", 0.8958, 0.3725, 0.4619], ["O", 0.9424, 0.2065, 0.7476], ["N", 0.0954, 0.7034, 0.5843], ["Hf", 0.819, 0.0608, 0.7301], ["O", 0.6232, 0.6814, 0.6429], ["N", 0.3571, 0.6017, 0.5956], ["O", 0.4023, 0.796, 0.7445], ["N", 0.3993, 0.1471, 0.5394], ["O", 0.7288, 0.5008, 0.8555], ["O", 0.6442, 0.2802, 0.8166], ["O", 0.9448, 0.6838, 0.7235], ["O", 0.8231, 0.7792, 0.6393], ["O", 0.4485, 0.3473, 0.7251], ["O", 0.0398, 0.9166, 0.6173], ["O", 0.6476, 0.9977, 0.5495], ["O", 0.3012, 0.8149, 0.6552], ["Hf", 0.1799, 0.574, 0.5447], ["Al", 0.2884, 0.9174, 0.7659], ["O", 0.9368, 0.4336, 0.6858], ["O", 0.4424, 0.1377, 0.7817], ["O", 0.7281, 0.5497, 0.5668], ["Al", 0.3195, 0.2668, 0.5096], ["O", 0.5937, 0.3234, 0.5657], ["Hf", 0.4846, 0.3706, 0.8217], ["O", 0.8494, 0.4608, 0.7698], ["O", 0.3117, 0.7004, 0.8212], ["O", 0.4511, 0.5269, 0.784], ["O", 0.9452, 0.6344, 0.8238], ["O", 0.4753, 0.1583, 0.6789], ["Al", 0.9008, 0.2216, 0.5574], ["O", 0.6048, 0.0275, 0.8847], ["O", 0.3247, 0.9524, 0.8231], ["Hf", 0.8196, 0.4124, 0.9088], ["Al", 0.6827, 0.8176, 0.6702], ["N", 0.5991, 0.8856, 0.8125], ["Al", 0.1099, 0.0953, 0.5166], ["O", 0.5617, 0.7889, 0.9497], ["O", 0.8008, 0.122, 0.6666], ["O", 0.8746, 0.8813, 0.9909], ["Al", 0.7331, 0.8359, 0.779], ["O", 0.3057, 0.3338, 0.8058], ["Al", 0.9004, 0.1798, 0.8951], ["N", 0.3875, 0.9031, 0.4756], ["O", 0.7551, 0.2324, 0.9131], ["Al", 0.8005, 0.5749, 0.809], ["O", 0.7659, 0.0866, 0.7964], ["Hf", 0.586, 0.0821, 0.8208], ["N", 0.0137, 0.2468, 0.936], ["Al", 0.9666, 0.5281, 0.7327], ["N", 0.6438, 0.3884, 0.6507], ["Hf", 0.594, 0.1571, 0.5297], ["N", 0.9737, 0.0282, 0.4974], ["Al", 0.2823, 0.5068, 0.6402], ["N", 0.1286, 0.086, 0.7944], ["Hf", 0.8158, 0.2819, 0.7923], ["N", 0.3689, 0.3424, 0.4582], ["Hf", 0.4724, 0.7477, 0.6087], ["O", 0.3757, 0.9003, 0.9873], ["O", 0.3734, 0.3741, 0.984], ["N", 0.987, 0.9889, 0.7042], ["O", 0.9053, 0.2954, 0.8519], ["O", 0.2335, 0.2769, 0.7262], ["Al", 0.2373, 0.8858, 0.8688], ["O", 0.1964, 0.0711, 0.9711], ["Hf", 0.4409, 0.4424, 0.5684], ["Al", 0.4116, 0.2949, 0.91], ["O", 0.7172, 0.2362, 0.733], ["O", 0.0731, 0.2101, 0.5565], ["O", 0.0226, 0.7398, 0.95], ["Hf", 0.6243, 0.8383, 0.8897], ["Hf", 0.1292, 0.6677, 0.8047], ["O", 0.252, 0.7006, 0.5041], ["Al", 0.7151, 0.4016, 0.594], ["O", 0.5694, 0.0929, 0.4679], ["O", 0.8431, 0.7868, 0.5599], ["Hf", 0.0068, 0.9746, 0.8274], ["N", 0.2444, 0.2678, 0.8944], ["Al", 1.0, 0.8326, 0.7318], ["O", 0.1971, 0.9717, 0.5387], ["Al", 0.2821, 0.7373, 0.7085], ["Hf", 0.9594, 0.7105, 0.8901], ["Hf", 0.2285, 0.2463, 0.6043], ["O", 0.9161, 0.0339, 0.8773], ["O", 0.2905, 0.5756, 0.6947], ["N", 0.2908, 0.0332, 0.72], ["O", 0.2708, 0.0667, 0.6203], ["Hf", 0.2785, 0.1519, 0.8341], ["O", 0.7084, 0.0217, 0.9604], ["Hf", 0.818, 0.9537, 0.53], ["Al", 0.6371, 0.6197, 0.518], ["N", 0.2392, 0.5304, 0.9406], ["Al", 0.1584, 0.1492, 0.9248], ["O", 0.0591, 0.5233, 0.4981], ["O", 0.8967, 0.8851, 0.78], ["O", 0.3073, 0.7897, 0.9057], ["Al", 0.0093, 0.3721, 0.6372], ["N", 0.3676, 0.3594, 0.632], ["O", 0.7206, 0.8888, 0.7216], ["O", 0.1182, 0.5176, 0.7593], ["Al", 0.6, 0.5456, 0.8934], ["O", 0.5955, 0.7338, 0.5594], ["N", 0.0862, 0.8154, 0.8507], ["Hf", 0.3892, 0.0004, 0.6632], ["O", 0.5446, 0.895, 0.6519], ["N", 0.8302, 0.8666, 0.4665], ["N", 0.0804, 0.2182, 0.6515], ["Al", 0.6349, 0.1307, 0.9296], ["Al", 0.498, 0.3231, 0.6686], ["O", 0.6959, 0.6765, 0.7835], ["O", 0.1372, 0.4544, 0.6184], ["O", 0.4547, 0.2006, 0.8595], ["Al", 0.3609, 0.9843, 0.5299], ["Hf", 0.3382, 0.6226, 0.8863], ["N", 0.7799, 0.2118, 0.5118], ["O", 0.8794, 0.0703, 0.5804], ["Hf", 0.7856, 0.3112, 0.6785], ["O", 0.1819, 0.5388, 0.8547], ["N", 0.2749, 0.3881, 0.5473], ["N", 0.4648, 0.4447, 0.8835], ["Hf", 0.1333, 0.4242, 0.9034], ["O", 0.9662, 0.5215, 0.9043], ["O", 0.7942, 0.7776, 0.8842], ["Hf", 0.2004, 0.8572, 0.5936], ["Hf", 0.9657, 0.0744, 0.64], ["O", 0.8634, 0.3874, 0.9795], ["N", 0.8687, 0.3306, 0.6047], ["Hf", 0.4959, 0.7155, 0.8004], ["Al", 0.9556, 0.7819, 0.603], ["O", 0.1793, 0.0375, 0.8814], ["Hf", 0.1132, 0.1329, 0.7289], ["N", 0.528, 0.6826, 0.868]]}, "structure_after_r2scan": {"lattice_angstrom": [[10.88, 0.0, 0.0], [0.0, 10.88, 0.0], [0.0, 0.0, 30.221]], "sites_fractional": [["Si", 0.9515, 0.9621, 0.4514], ["Si", 0.2653, 0.2559, 0.433], ["Si", 0.9948, 0.4825, 0.4532], ["Si", 0.295, 0.7835, 0.4631], ["Si", 0.4872, 0.991, 0.4444], ["Si", 0.7964, 0.2623, 0.4613], ["Si", 0.4723, 0.466, 0.4569], ["Si", 0.7459, 0.7453, 0.454], ["Si", 0.12, 0.3804, 0.401], ["Si", 0.3767, 0.1127, 0.3949], ["Si", 0.126, 0.8664, 0.4119], ["Si", 0.3785, 0.6276, 0.4101], ["Si", 0.6328, 0.3672, 0.4115], ["Si", 0.8704, 0.1226, 0.4044], ["Si", 0.6213, 0.8621, 0.4049], ["Si", 0.8759, 0.622, 0.409], ["Si", 0.9965, 0.2472, 0.3595], ["Si", 0.2385, 0.989, 0.3593], ["Si", 0.0012, 0.7464, 0.363], ["Si", 0.2525, 0.5072, 0.3611], ["Si", 0.5075, 0.2521, 0.3605], ["Si", 0.7437, 0.996, 0.361], ["Si", 0.4962, 0.745, 0.3599], ["Si", 0.7499, 0.497, 0.3632], ["Si", 0.125, 0.125, 0.315], ["Si", 0.375, 0.375, 0.315], ["Si", 0.125, 0.625, 0.315], ["Si", 0.375, 0.875, 0.315], ["Si", 0.625, 0.125, 0.315], ["Si", 0.875, 0.375, 0.315], ["Si", 0.625, 0.625, 0.315], ["Si", 0.875, 0.875, 0.315], ["Si", 0.0, 0.0, 0.27], ["Si", 0.25, 0.25, 0.27], ["Si", 0.0, 0.5, 0.27], ["Si", 0.25, 0.75, 0.27], ["Si", 0.5, 0.0, 0.27], ["Si", 0.75, 0.25, 0.27], ["Si", 0.5, 0.5, 0.27], ["Si", 0.75, 0.75, 0.27], ["Si", 0.125, 0.375, 0.225], ["Si", 0.375, 0.125, 0.225], ["Si", 0.125, 0.875, 0.225], ["Si", 0.375, 0.625, 0.225], ["Si", 0.625, 0.375, 0.225], ["Si", 0.875, 0.125, 0.225], ["Si", 0.625, 0.875, 0.225], ["Si", 0.875, 0.625, 0.225], ["Si", 0.0, 0.25, 0.18], ["Si", 0.25, 0.0, 0.18], ["Si", 0.0, 0.75, 0.18], ["Si", 0.25, 0.5, 0.18], ["Si", 0.5, 0.25, 0.18], ["Si", 0.75, 0.0, 0.18], ["Si", 0.5, 0.75, 0.18], ["Si", 0.75, 0.5, 0.18], ["Si", 0.125, 0.125, 0.135], ["Si", 0.375, 0.375, 0.135], ["Si", 0.125, 0.625, 0.135], ["Si", 0.375, 0.875, 0.135], ["Si", 0.625, 0.125, 0.135], ["Si", 0.875, 0.375, 0.135], ["Si", 0.625, 0.625, 0.135], ["Si", 0.875, 0.875, 0.135], ["Si", 0.0015, 0.0036, 0.0897], ["Si", 0.2422, 0.2566, 0.0897], ["Si", 0.9976, 0.502, 0.0875], ["Si", 0.2533, 0.7457, 0.0892], ["Si", 0.5002, 0.0037, 0.093], ["Si", 0.7499, 0.2513, 0.0895], ["Si", 0.4988, 0.5056, 0.0884], ["Si", 0.7497, 0.7468, 0.0905], ["Si", 0.1244, 0.3834, 0.0391], ["Si", 0.3767, 0.1315, 0.0508], ["Si", 0.1271, 0.873, 0.047], ["Si", 0.3843, 0.6357, 0.0389], ["Si", 0.622, 0.3751, 0.045], ["Si", 0.8809, 0.1344, 0.0433], ["Si", 0.6257, 0.8798, 0.0499], ["Si", 0.8694, 0.6261, 0.0416], ["Si", 0.9753, 0.2793, 0.9933], ["Si", 0.2705, 0.9913, 0.0089], ["Si", 0.9809, 0.7766, 0.0016], ["Si", 0.2782, 0.4889, 0.9955], ["Si", 0.4766, 0.2663, 0.0024], ["Si", 0.7715, 0.9803, 0.0073], ["Si", 0.489, 0.8014, 0.9975], ["Si", 0.7494, 0.4876, 0.9972], ["N", 0.5141, 0.519, 0.5074], ["N", 0.5088, 0.2124, 0.9518], ["Al", 0.3913, 0.1884, 0.7313], ["Hf", 0.302, 0.4409, 0.7512], ["Al", 0.7324, 0.7007, 0.5958], ["N", 0.168, 0.7996, 0.7521], ["O", 0.2065, 0.1871, 0.4798], ["O", 0.3907, 0.8871, 0.578], ["N", 0.6979, 0.5153, 0.9444], ["O", 0.8951, 0.3753, 0.4656], ["O", 0.9488, 0.2052, 0.7503], ["N", 0.095, 0.7038, 0.5858], ["Hf", 0.8247, 0.0621, 0.7308], ["O", 0.6268, 0.6829, 0.6441], ["N", 0.3589, 0.6078, 0.5975], ["O", 0.4069, 0.7958, 0.7464], ["N", 0.3963, 0.1542, 0.5445], ["O", 0.7321, 0.5018, 0.857], ["O", 0.6504, 0.2798, 0.8185], ["O", 0.9514, 0.6839, 0.7269], ["O", 0.8273, 0.778, 0.6415], ["O", 0.4543, 0.349, 0.7266], ["O", 0.0467, 0.9154, 0.62], ["O", 0.6484, 0.0071, 0.5549], ["O", 0.3034, 0.8164, 0.6572], ["Hf", 0.1791, 0.5754, 0.5462], ["Al", 0.2954, 0.9173, 0.7678], ["O", 0.9425, 0.4358, 0.6869], ["O", 0.4485, 0.141, 0.7833], ["O", 0.7314, 0.5531, 0.5684], ["Al", 0.3215, 0.272, 0.5116], ["O", 0.5971, 0.3292, 0.5667], ["Hf", 0.4906, 0.3707, 0.8234], ["O", 0.8558, 0.4607, 0.7717], ["O", 0.3155, 0.6961, 0.8223], ["O", 0.4595, 0.5264, 0.7858], ["O", 0.9484, 0.6341, 0.8265], ["O", 0.4793, 0.16, 0.6801], ["Al", 0.907, 0.2233, 0.5586], ["O", 0.608, 0.0284, 0.8857], ["O", 0.3306, 0.9523, 0.8251], ["Hf", 0.822, 0.4117, 0.9097], ["Al", 0.6869, 0.8172, 0.6722], ["N", 0.6067, 0.8852, 0.8145], ["Al", 0.1148, 0.0977, 0.518], ["O", 0.5631, 0.788, 0.9511], ["O", 0.8106, 0.1249, 0.6678], ["O", 0.8762, 0.8811, 0.993], ["Al", 0.7393, 0.8356, 0.7803], ["O", 0.3112, 0.3355, 0.8076], ["Al", 0.9034, 0.1787, 0.8968], ["N", 0.3873, 0.9072, 0.478], ["O", 0.7584, 0.2308, 0.9151], ["Al", 0.805, 0.5748, 0.8104], ["O", 0.7702, 0.0865, 0.7972], ["Hf", 0.5907, 0.0813, 0.8221], ["N", 0.0162, 0.2453, 0.938], ["Al", 0.9726, 0.5276, 0.7343], ["N", 0.6487, 0.3881, 0.6517], ["Hf", 0.5927, 0.1619, 0.5322], ["N", 0.9772, 0.0338, 0.4992], ["Al", 0.2848, 0.5104, 0.6417], ["N", 0.1334, 0.0893, 0.7963], ["Hf", 0.8217, 0.2816, 0.7938], ["N", 0.3717, 0.3461, 0.4599], ["Hf", 0.4768, 0.7519, 0.6103], ["O", 0.378, 0.9005, 0.9893], ["O", 0.3747, 0.3728, 0.9872], ["N", 0.9936, 0.9906, 0.7059], ["O", 0.9091, 0.2943, 0.8539], ["O", 0.2398, 0.2786, 0.7283], ["Al", 0.2415, 0.8874, 0.8707], ["O", 0.1978, 0.0702, 0.9725], ["Hf", 0.4442, 0.4492, 0.57], ["Al", 0.4152, 0.2949, 0.9113], ["O", 0.725, 0.2392, 0.7338], ["O", 0.0795, 0.2127, 0.5581], ["O", 0.0256, 0.7397, 0.9522], ["Hf", 0.6288, 0.8392, 0.8913], ["Hf", 0.1319, 0.6691, 0.8062], ["O", 0.254, 0.7068, 0.5074], ["Al", 0.7202, 0.4046, 0.5951], ["O", 0.5657, 0.0937, 0.4717], ["O", 0.8434, 0.7964, 0.5623], ["Hf", 0.012, 0.976, 0.8286], ["N", 0.2482, 0.2683, 0.8965], ["Al", 0.0056, 0.8338, 0.7334], ["O", 0.1994, 0.9739, 0.541], ["Al", 0.2855, 0.7385, 0.7103], ["Hf", 0.9638, 0.7098, 0.892], ["Hf", 0.2369, 0.2471, 0.6055], ["O", 0.9202, 0.0333, 0.8784], ["O", 0.2935, 0.5771, 0.6965], ["N", 0.2978, 0.0348, 0.7227], ["O", 0.2726, 0.0694, 0.6238], ["Hf", 0.2824, 0.1537, 0.8356], ["O", 0.708, 0.0189, 0.9618], ["Hf", 0.8168, 0.9629, 0.532], ["Al", 0.641, 0.624, 0.5186], ["N", 0.2434, 0.5291, 0.9422], ["Al", 0.1615, 0.1494, 0.9264], ["O", 0.0605, 0.5264, 0.4991], ["O", 0.9025, 0.8849, 0.7817], ["O", 0.3111, 0.7897, 0.9071], ["Al", 0.0143, 0.3747, 0.638], ["N", 0.3714, 0.3635, 0.6338], ["O", 0.7261, 0.889, 0.7232], ["O", 0.1228, 0.5169, 0.7613], ["Al", 0.6036, 0.5464, 0.895], ["O", 0.5984, 0.7365, 0.5606], ["N", 0.0909, 0.816, 0.8527], ["Hf", 0.3928, 0.0012, 0.6651], ["O", 0.5491, 0.8957, 0.6548], ["N", 0.8315, 0.873, 0.4687], ["N", 0.0861, 0.2225, 0.653], ["Al", 0.6372, 0.1301, 0.931], ["Al", 0.5021, 0.3245, 0.6699], ["O", 0.7004, 0.6764, 0.7852], ["O", 0.1406, 0.4591, 0.6191], ["O", 0.4585, 0.2011, 0.8613], ["Al", 0.3622, 0.9894, 0.533], ["Hf", 0.3414, 0.6232, 0.8875], ["N", 0.7819, 0.2072, 0.5137], ["O", 0.8872, 0.072, 0.5821], ["Hf", 0.7915, 0.3138, 0.6793], ["O", 0.1816, 0.541, 0.8572], ["N", 0.2799, 0.3944, 0.549], ["N", 0.4681, 0.4454, 0.8851], ["Hf", 0.1362, 0.4246, 0.9053], ["O", 0.9688, 0.5206, 0.9077], ["O", 0.7981, 0.7765, 0.8881], ["Hf", 0.2043, 0.854, 0.5948], ["Hf", 0.9753, 0.0767, 0.6412], ["O", 0.8641, 0.3854, 0.9816], ["N", 0.8738, 0.3333, 0.6053], ["Hf", 0.5016, 0.7151, 0.8018], ["Al", 0.9575, 0.7854, 0.6046], ["O", 0.1829, 0.0387, 0.8828], ["Hf", 0.1203, 0.1343, 0.7305], ["N", 0.5318, 0.6833, 0.8694]]}, "definitions": "The barrier for holes is the channel's valence edge less the insulator's, and that for electrons is the insulator's conduction edge less the channel's. By our own rule, the glass's valence edge passes over one filled level for every 20 anions, which in oxides usually puts it 0.2 to 0.7 eV under the highest, and with nitrogen can put it further. Its conduction edge passes over up to as many empty levels that are spread over fewer than ten atoms.", "run_times": ["r²SCAN and HSE06 on the channel's crystal in our DFT code (8 atoms): 26 s on 16 vCPUs (Intel Xeon).", "melt, quench and vibrations of the glass with PET-MAD, 6 runs (111 atoms): 2,237 to 5,123 s each on 4 vCPUs (AMD EPYC).", "r²SCAN relaxation of the glass in our DFT code, 6 runs (111 atoms): 168 to 415 s each on 16 vCPUs (AMD EPYC, Intel Xeon).", "levels of the glass in our DFT code, once with HSE06 and twice with dielectric-dependent PBE0, 6 runs (111 atoms): 306 to 1,129 s each on 16 vCPUs (AMD EPYC, Intel Xeon).", "melt and quench of the insulator on the channel with PET-MAD, 10 runs (228 atoms): 511 to 2,838 s each on 16 vCPUs (AMD EPYC, Intel Xeon).", "r²SCAN relaxation of the stack in our DFT code, 10 runs (228 atoms): 135 to 395 s each on 16 vCPUs (AMD EPYC, Intel Xeon)."]}